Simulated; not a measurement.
{"formula": "BaSrZn2O2Se2", "space_group": "P3m1", "property": "self-trapping of a carrier as a small polaron", "of": {"carrier": "hole"}, "method": {"name": "r²SCAN supercell at one k-point, searched from several distortions in PBEsol, with the carrier's self-interaction avoided by taking its energy from an orbital of the distorted, neutral cell and its forces from a run with a twentieth of it, and corrected for the cell's size", "program": "VASP 6.6.1, with our DFT code for the permittivities, and pydefect 0.10.1 for the correction", "known_error": "In 34 cases in oxides and halides, of which only three were free holes, it agreed with measurement on whether a carrier traps itself."}, "notes": ["The remaining notes are on the crystal's structure and ground state.", "The gap in r²SCAN is typically 20 to 30% too narrow, by our tests."], "caution": "Some of these results are doubtful; see the notes after them.", "structure": {"cell": {"a": 4.091, "c": 12.048}, "sites": [["Ba", "1a", 0, 0, 0], ["Sr", "1b", "1/3", "2/3", 0.4996], ["Zn", "1c", "2/3", "1/3", 0.2891], ["Zn", "1c", "2/3", "1/3", 0.7716], ["O", "1c", "2/3", "1/3", 0.4456], ["O", "1c", "2/3", "1/3", 0.9285], ["Se", "1a", 0, 0, 0.6974], ["Se", "1b", "1/3", "2/3", 0.2145]], "relaxed_in": "r²SCAN", "starting_structure": "a calculated one from the Open Quantum Materials Database"}, "values": {"trapping_energy_eV": null}, "ground_state": {"method": "r²SCAN", "program": "our DFT code", "energy_above_hull_meV_per_atom": 24, "magnetic_order": "none"}, "notes_on_the_results": {"notes": ["The supercell has 56 atoms, and its images lie 10.8 Å apart. In that cell, at one mean-value k-point, away from Γ, VASP relaxed six starting distortions with PBEsol, and then with r²SCAN the two lowest that stayed localised. In r²SCAN, at that k-point, the undistorted cell's highest filled orbital is 67% on Se, 18% on Zn and 13% on O, counting only what lies within spheres about the atoms. The hole's level is the energy of the highest filled orbital of the distorted, neutral cell.", "The numbers below aren't settled, and the hole may not be trapped at all, since it is spread over many atoms, and bound only by the correction for the cell's size.", "The hole may trap itself, but gains only 0.07 eV over a free one at the valence-band top, which is within this method's error. Its level lies 0.59 eV above that edge, and the distortion costs 0.52 eV of that. In this small cell the hole spread out before the atoms had come to rest. These numbers are for a structure that is still too strongly distorted, since the search began by artificially increasing the hole's pull on the atoms. So the true gain may be a little larger, and the level is probably some tenths of an eV shallower.", "20% of its orbital is on one Se, with 48% in all on five more Se nearby. The first Se's 3 bonds to Zn, of 2.53 Å, change by between −0.02 and +0.24 Å, its 3 bonds to Sr, of 3.34 Å, lengthen by between 0.02 and 0.09 Å, and its bond to Ba, of 3.67 Å, hardly changes.", "These energies already include pydefect's correction for the cell's small size, mostly for the ions' polarisation beyond it. It lowers the hole's energy by 0.24 eV and deepens its level by 0.44 eV, but those parts depend on the supercell, and only the totals belong to the crystal. The correction uses a high-frequency permittivity of 4.2 to 5.2 by axis, and a static permittivity of 9.0 to 11.9 by axis.", "Other starting structures left the hole on a pair of Se that were 4.09 Å apart, 0.13 eV higher, or on and around one Se (one with 1 Ba, 3 Sr and 3 Zn neighbours) but with another distortion, 0.09 eV higher in PBEsol. Spin–orbit coupling is left out, which on Se could change the trapping energy by a tenth of an eV or more. The valence-band top is mixed with Zn's 3d levels, which r²SCAN puts too high. That favours a free hole, so the trapping energy may be too low.", "Hopping barrier: not settled, since at a hop's midpoint the carrier spreads too far for this cell to show whether it is still bound."]}, "run_times": {"this_property": ["Our DFT code, r²SCAN single point (8 atoms, 72 k-points): 9 s on 4 vCPUs (AMD EPYC).", "Our DFT code, r²SCAN DFPT Γ-point phonons, permittivity and Born charges with their ground state (8 atoms, 144 k-points, further k-points of its own for the field's response): 45 s on 16 vCPUs (AMD EPYC).", "pydefect, finite-size charge corrections, 9 runs: 3 to 5 s each on 4 vCPUs, summing to 34 s."]}}